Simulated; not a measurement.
{"formula": "MgCo3Al2", "space_group": "P4/mmm", "property": "magnetic ground state among collinear orders", "method": {"name": "r²SCAN", "program": "dft", "known_error": "On metals of V to Ni other than oxides and halides in our tests, it told rightly whether a magnet has a net moment or is an antiferromagnet in 82 of 96, made strong magnets' net moments 14% too large on average, and gave moments to 13 of 22 that have no magnetic order. Its competing phases and elements may have used any of our builds. Put on one zero, their energies agreed within 0.13 meV per atom in nine of ten, but about one magnetic run in fifty ended in another state."}, "notes": ["The moments are spins alone, and a site's is that within a sphere whose radius is about 0.4 of its atom's shortest bond.", "A label such as Co1 counts that element's sites, in the structure's order.", "r²SCAN puts the magnetic metals Cr, Fe and Co too low in energy beside many of their compounds, so one that has been made can seem unstable, most of all where that element is among its competing phases.", "Plain r²SCAN's moments in the antiferromagnetic metals that we tested were about right where the measured ones are large, but 1 to 2 μB too high where those are about 2 μB or less. Plain r²SCAN also gives moments, small or large, to many metals that have no magnetic order."], "caution": "Some of these results are doubtful; see the notes after them.", "values": {"magnetic_order": "antiferromagnetic", "kind_of_order_is_decided_in_this_method": true, "net_moment_μB_per_formula_unit": 0.0, "site_moments_μB": {"Co1": [0.29, -0.29], "Co2": [0.6, -0.6]}, "list_of_orders": [{"order": "the ground state's order (spins opposed in all of the Co1–Co1 pairs at 2.86 Å)", "energy_meV_per_magnetic_atom": -2.8}, {"order": "spins opposed in half of the Co1–Co1 pairs at 2.86 Å (0.4 μB on only 1/3 of the Co)", "energy_meV_per_magnetic_atom": -0.5}, {"order": "no moments", "energy_meV_per_magnetic_atom": 0}]}, "structure": {"cell": {"a": 2.861, "c": 8.811}, "sites": [["Mg", "1a", 0, 0, 0], ["Co", "1d", 0.5, 0.5, 0.5], ["Co", "2h", 0.5, 0.5, 0.1859], ["Al", "2g", 0, 0, 0.3374]], "relaxed_in": "r²SCAN", "starting_structure": "a calculated one from the Alexandria database"}, "ground_state": {"method": "r²SCAN", "program": "dft", "energy_above_hull_meV_per_atom": 111}, "notes_on_the_results": {"notes": ["By their coarse meshes of k-points, the list's energies can be several meV off.", "Spins are opposed in all of the Co2–Co2 pairs at 2.86 Å and in all at 3.28 Å. DFT often gives a metal weak moments that the real one lacks, so this one's may not be real.", "This is the lowest state found from 15 collinear starts. The list's distances and energies, per magnetic atom, are from rougher runs with fewer k-points, on the structure relaxed from parallel spins. With the two compared states relaxed and with the full k-points, this state lies 5.6 meV per magnetic atom below the state without moments. The atoms that count as magnetic here are 2/3 of the Co."]}}